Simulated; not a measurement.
{"formula": "TlIn5S6", "space_group": "P2_1/m", "property": "dielectric response", "method": {"name": "r²SCAN perturbation theory for the field, and r²SCAN+rVV10 finite displacements for the vibrations, at 0 K", "program": "dft", "known_error": "In our tests against measurements, in r²SCAN, electronic permittivities of main-group and closed-shell compounds were typically 4% too high (65 crystals), and static ones from 20 to 40 were 16% off (20, mostly measured at room temperature)."}, "notes": ["In our tests on crystals that have gaps under 1.5 eV and no Pb or Bi, the electronic permittivity was up to 40% off.", "The indices and the reflectance, at normal incidence, hold well below the gap and above the vibrations, and the polarisability is by Clausius and Mossotti's relation. A single permittivity is a mean over directions, and the single index and the reflectance follow from the mean electronic permittivity. The principal indices are listed lowest first, and the birefringence is their spread.", "Tensors have x along a and y in the plane of a and b, and a Born tensor is that of the atom at its site's listed position, with a row for each direction of the field. An element's sites are numbered in the structure's order.", "The listed frequencies are harmonic, at Γ and transverse, with each degenerate set given once. Stability away from Γ wasn't calculated.", "The values leave out spin–orbit coupling.", "The remaining notes are on the crystal's structure and ground state.", "The gap in r²SCAN+rVV10 is typically 20 to 30% too narrow, by our tests."], "caution": "Some of these results are doubtful; see the notes after them.", "values": {"static_permittivity": 20.2, "electronic_permittivity": 7.59, "ionic_permittivity": 12.6, "refractive_index": 2.75, "principal_refractive_indices": [2.712, 2.735, 2.816], "birefringence": 0.103, "reflectance_below_the_gap": 0.218, "electronic_polarisability_Å3_per_formula_unit": 49.3, "static_permittivity_tensor": [[23.3, 0, 5.1], [0, 18.1, 0], [5.1, 0, 19.2]], "electronic_permittivity_tensor": [[7.86, 0, -0.16], [0, 7.36, 0], [-0.16, 0, 7.55]], "born_charges_e": [{"site": "Tl", "mean": 2.26, "tensor": [[1.99, 0, 0.09], [0, 2.22, 0], [-0.03, 0, 2.56]]}, {"site": "In1", "mean": 2.64, "tensor": [[3.29, 0, 0.91], [0, 2.56, 0], [0.22, 0, 2.06]]}, {"site": "In2", "mean": 2.28, "tensor": [[1.81, 0, -0.14], [0, 2.52, 0], [0.63, 0, 2.5]]}, {"site": "In3", "mean": 2.88, "tensor": [[2.89, 0, -0.1], [0, 3.37, 0], [0.23, 0, 2.38]]}, {"site": "In4", "mean": 2.56, "tensor": [[2.23, 0, 0.36], [0, 2.63, 0], [0, 0, 2.81]]}, {"site": "In5", "mean": 3.64, "tensor": [[4.0, 0, -0.41], [0, 4.11, 0], [-0.33, 0, 2.82]]}, {"site": "S1", "mean": -2.72, "tensor": [[-2.06, 0, 0.25], [0, -2.93, 0], [0.03, 0, -3.16]]}, {"site": "S2", "mean": -2.73, "tensor": [[-2.57, 0, -0.07], [0, -3.06, 0], [-0.17, 0, -2.56]]}, {"site": "S3", "mean": -2.53, "tensor": [[-2.84, 0, -0.04], [0, -2.58, 0], [-0.16, 0, -2.17]]}, {"site": "S4", "mean": -2.82, "tensor": [[-2.81, 0, -0.08], [0, -3.37, 0], [-0.47, 0, -2.28]]}, {"site": "S5", "mean": -2.84, "tensor": [[-2.69, 0, -0.22], [0, -3.31, 0], [0.48, 0, -2.52]]}, {"site": "S6", "mean": -2.62, "tensor": [[-3.24, 0, -0.54], [0, -2.15, 0], [-0.42, 0, -2.46]]}], "infrared_active_frequencies_cm-1": [21, 35, 36, 37, 44, 54, 57, 67, 69, 72, 74, 98, 128, 140, 148, 158, 174, 174, 181, 202, 212, 223, 242, 248, 250, 254, 259, 274, 279, 281, 300, 306, 325], "permittivity_that_each_adds": [0.58, 0.42, 1.0, 0.1, 1.28, 0.01, 0.27, 0.05, 0.83, 0.05, 0.69, 0.62, 0.54, 0.1, 0.88, 0.27, 0.12, 0.73, 0.63, 0.79, 0.59, 0.23, 0.15, 0.35, 0.54, 0.3, 0.11, 0.12, 0.09, 0.08, 0.05, 0.0, 0.04], "other_optical_frequencies_cm-1": [27, 29, 37, 43, 46, 53, 58, 61, 67, 69, 74, 78, 81, 82, 90, 134, 150, 159, 173, 190, 203, 212, 225, 233, 242, 251, 254, 255, 264, 270, 275, 284, 285, 292, 302, 330], "highest_polar_longitudinal_frequency_cm-1": 331}, "structure": {"cell": {"a": 8.796, "b": 3.924, "c": 17.499, "beta": 95.25}, "sites": [["Tl", "2e", 0.1185, 0.25, 0.2168], ["In", "2e", 0.1982, 0.25, 0.007], ["In", "2e", 0.3892, 0.25, 0.888], ["In", "2e", 0.4665, 0.25, 0.3838], ["In", "2e", 0.7305, 0.25, 0.3126], ["In", "2e", 0.8438, 0.25, 0.5447], ["S", "2e", 0.1938, 0.25, 0.7671], ["S", "2e", 0.3373, 0.25, 0.5071], ["S", "2e", 0.4441, 0.25, 0.1333], ["S", "2e", 0.7028, 0.25, 0.6684], ["S", "2e", 0.9074, 0.25, 0.9244], ["S", "2e", 0.966, 0.25, 0.4119]], "relaxed_in": "r²SCAN+rVV10", "starting_structure": "a calculated one from the Materials Project"}, "ground_state": {"method": "r²SCAN+rVV10", "program": "dft", "energy_above_hull_meV_per_atom": 0, "magnetic_order": "none"}, "notes_on_the_results": {"notes": ["The least direct gap is only 1.32 eV in r²SCAN+rVV10, whose gaps are usually too narrow, so the electronic permittivity and the figures that grow with it may be too large. In our tests r²SCAN's ε∞ was 7% above measurement in GaAs, but 29% in Cu₂O, whose band edge has d states.", "Of the 12.6 that the ions add to the mean permittivity, 1.28 comes from the vibration at 44 cm⁻¹ (kinetic energy 56% In, 31% Tl and 13% S). The lowest vibration that adds 0.1 or more is at 21 cm⁻¹ (80% In and 14% S), and adds 0.58. The polar vibrations' mean frequency, weighted by what each adds and taken over inverse squares, is 57 cm⁻¹.", "The lowest optical vibration's kinetic energy is 80% In and 14% S, and the highest one's 96% S.", "The structure's symmetry forbids piezoelectricity."]}, "run_times": {"this_property": ["r²SCAN+rVV10 finite-difference Γ-point phonons with their ground state (24 atoms, 42 k-points): 20 s on one H100 GPU.", "r²SCAN DFPT permittivity and Born charges with their ground state (24 atoms, 42 k-points, further k-points of its own for the field's response): 2.3 min on 16 vCPUs (AMD EPYC).", "Together these used 37 vCPU-minutes and 20 s of an H100."]}}